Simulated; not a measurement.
{"formula": "YCrO3", "space_group": "Pnma", "property": "lattice thermal conductivity", "of": {"temperature_K": 300}, "method": {"name": "the phonons' Boltzmann equation with three-phonon, four-phonon and isotope scattering but none by spins, and wave-like tunnelling between branches, on forces from r²SCAN+U", "program": "The DFT code, phono3py 4.13 and FourPhonon 1.3, with our own scripts for the force constants", "known_error": "In our test of r²SCAN near 300 K on 44 crystals that are bonded in three dimensions, it lay typically 13% above single crystals' measured values and 50% above polycrystals', and one in ten was off by a factor of 2. None of those was a metal or a magnet, or held hydrogen."}, "notes": ["The crystal is taken as perfectly ordered, and any mixing of its elements on one kind of site, as in a solid solution, would usually lower the conductivity, and greatly if their masses differ widely.", "The conductivity is a mean over directions, for the perfect lattice as it is at 0 K, whether or not that survives to this temperature.", "The force constants were fitted to the forces in 70 randomly displaced supercells, with Born charges found by perturbation theory with PBEsol+U, on the crystal as relaxed in that, with a U of 2.8 eV on Cr.", "The forces are those of the antiferromagnetic state that was calculated, at 0 K. Heat that the spins carry is left out, and so is their scattering of phonons. That scattering would lower the lattice's part, above all where the spins are disordered. In our test at 300 K, MnF₂, MnO and MnTe, and NiO and Fe₂O₃ with a U, came out at 0.7 to 1.4 times their measured conductivities, but Cr₂O₃ at 3.4 times.", "The strongest bonds set the cubic forces' share, which says little of a loosely held atom.", "The carriers' medians are weighted by the heat that each mode carries, and that of the free path needn't be the product of the other two. These medians follow whichever modes still carry the heat, so more scattering can raise them.", "Branches are counted from the lowest at each wavevector.", "The phonons' mesh has 315 wavevectors, and a listed mode's share of the heat is that of all its equivalent wavevectors together. The modes nearest Γ also stand for the longer waves that the mesh misses, so their shares, and those of the lowest frequencies, depend on the mesh.", "Tunnelling between branches is in the conductivity, and is left out of the shares of the heat and of the medians.", "The grains' walls are taken to scatter every phonon. The values by axis within one grain have the bulk crystal's tunnelling.", "An element's sites are numbered in the order in which the structure lists them.", "The heat capacity and the diffusivity too are the vibrations' alone.", "Wavevectors q are in the reciprocal axes of the conventional cell.", "The remaining notes are on the crystal's structure and ground state.", "In our tests on oxides, the gap in r²SCAN with a U missed measured ones by 0.5 eV on average, and was about as often too wide as too narrow.", "r²SCAN+U can choose the wrong magnetic order, or give one to a crystal that really has none."], "values": {"conductivity_W_per_m_K": 9.6, "conductivity_by_axis_W_per_m_K": {"a": 9.6, "b": 9.3, "c": 9.7}, "isotopically_pure_conductivity_W_per_m_K": 9.6, "conductivity_in_100_nm_grains_W_per_m_K": 5.7, "conductivity_by_axis_within_one_100_nm_grain_W_per_m_K": {"a": 5.6, "b": 5.9, "c": 5.6}, "frequency_below_which_heat_is_carried_in_100_nm_grains_cm-1": {"50%": 97, "90%": 294}, "percent_of_heat_by_the_lowest_three_branches_in_100_nm_grains": 63, "lattice_thermal_diffusivity_mm2_per_s": 3.3, "isochoric_heat_capacity_MJ_per_m3_K": 2.87, "heat_carriers": {"median_free_path_nm": 61, "median_speed_km_per_s": 3.8, "median_lifetime_ps": 14, "percent_of_heat_capacity_that_carries_half_the_heat": 0.53}, "frequency_below_which_heat_is_carried_cm-1": {"50%": 79, "90%": 240}, "percent_of_heat_by_frequency_cm-1": {"0 to 50": 18, "50 to 100": 51, "100 to 150": 14, "150 to 200": 4, "200 to 250": 5, "250 to 300": 3, "300 to 350": 2, "over 350": 3}, "percent_of_heat_by_branch": {"1": 26, "2": 23, "3": 29, "4": 2, "5": 1, "6": 1, "7 to 60": 18}, "modes_that_carry_the_most_heat": [{"branch": 3, "at": "q = (0, 0, 1/9)", "equivalent_wavevectors": 2, "frequency_cm-1": 53, "speed_km_per_s": 7.3, "lifetime_ps": 59, "percent_of_heat": 6.1}, {"branch": 3, "at": "q = (1/7, 0, 0)", "equivalent_wavevectors": 2, "frequency_cm-1": 65, "speed_km_per_s": 7.2, "lifetime_ps": 34, "percent_of_heat": 4.5}, {"branch": 3, "at": "q = (0, 1/5, 0)", "equivalent_wavevectors": 2, "frequency_cm-1": 67, "speed_km_per_s": 7.1, "lifetime_ps": 23, "percent_of_heat": 3.1}, {"branch": 3, "at": "q = (0, 1/5, 1/9)", "equivalent_wavevectors": 4, "frequency_cm-1": 83, "speed_km_per_s": 6.8, "lifetime_ps": 16, "percent_of_heat": 3.1}, {"branch": 3, "at": "q = (1/7, 0, 1/9)", "equivalent_wavevectors": 4, "frequency_cm-1": 87, "speed_km_per_s": 7.2, "lifetime_ps": 14, "percent_of_heat": 3.0}, {"branch": 1, "at": "q = (1/7, 0, 1/9)", "equivalent_wavevectors": 4, "frequency_cm-1": 42, "speed_km_per_s": 3.7, "lifetime_ps": 51, "percent_of_heat": 2.9}, {"branch": 3, "at": "q = (1/7, 1/5, 0)", "equivalent_wavevectors": 4, "frequency_cm-1": 94, "speed_km_per_s": 7.0, "lifetime_ps": 13, "percent_of_heat": 2.8}, {"branch": 3, "at": "q = (1/7, 1/5, 1/9)", "equivalent_wavevectors": 8, "frequency_cm-1": 107, "speed_km_per_s": 6.4, "lifetime_ps": 9.1, "percent_of_heat": 2.8}], "heat_capacity_weighted_anharmonic_linewidth_percent_of_frequency": 1.4, "cubic_forces_at_classical_thermal_displacements_percent_of_harmonic": 13, "four_phonon_percent_of_heat_carrying_phonons_scattering": 6, "tunnelling_percent_of_conductivity": 4}, "structure": {"cell": {"a": 5.532, "b": 7.548, "c": 5.246}, "sites": [["Y", "4c", 0.0671, 0.25, 0.4822], ["Cr", "4a", 0, 0, 0], ["O", "4c", 0.4638, 0.25, 0.6065], ["O", "8d", 0.1984, 0.5545, 0.6937]], "relaxed_in": "r²SCAN+U (U = 1 eV on Cr)", "starting_structure": "a calculated one from the Materials Project"}, "ground_state": {"method": "r²SCAN+U", "program": "dft", "energy_above_hull_meV_per_atom": 0, "magnetic_order": "antiferromagnetic"}, "notes_on_the_results": {"notes": ["The conductivity would be 7% higher without four-phonon scattering, and unchanged in the relaxation-time approximation.", "Our own correction for the longest sound waves, which phono3py's mesh samples poorly, gives 18% of the conductivity.", "Tunnelling isn't calculated again for the mean values without four-phonon scattering, with one isotope of each element and in grains, but is held at 0.38 W/(m K).", "By the fitted force constants, the lowest optical mode at Γ is 112 cm⁻¹, with 73% of its kinetic energy on Y, 17% on O (16% on O2) and 11% on Cr; and the lowest mode of the waves that double the cell, at q = (0, 1/2, 0), is 87 cm⁻¹, moving the atoms mostly along c, with 55% of its kinetic energy on Y, 23% on O (16% on O2) and 22% on Cr.", "A separate calculation of its harmonic spectrum, by frozen waves, found no imaginary mode at its own wavevectors."]}, "run_times": {"this_property": ["Drawing of randomly displaced supercells: 2 s on 4 vCPUs (AMD EPYC).", "r²SCAN+U single point, 74 runs (spin-polarised): from 14 s (60 atoms, 6 k-points) to 65 s (100 atoms, 6 k-points) on 16 vCPUs (AMD EPYC), summing to 36 min.", "PBEsol+U single point (20 atoms, 54 k-points, spin-polarised): 14 s on 4 vCPUs (AMD EPYC).", "PBEsol+U single point (20 atoms, 200 k-points, spin-polarised): 11 s on 16 vCPUs (AMD EPYC).", "PBEsol+U relaxation (20 atoms, 54 k-points, spin-polarised, 6 steps): 7 s on 16 vCPUs (AMD EPYC).", "PBEsol+U single point with band energies, 2 runs (20 atoms, 200 k-points, spin-polarised): 16 s (bands at 51 k-points) and 23 s (bands at 101 k-points) on 16 vCPUs (AMD EPYC).", "PBEsol+U DFPT permittivity and Born charges with their ground state (20 atoms, 72 k-points, 288-point k-mesh for the field's response in a reduced basis, spin-polarised): 4.1 min on 16 vCPUs (AMD EPYC).", "phono3py and FourPhonon, phonon Boltzmann transport with three-phonon scattering and randomly sampled four-phonon processes, after a fit of force constants to given forces (20 atoms, 315 three-phonon q-points): 3.8 min on 16 vCPUs (AMD EPYC).", "Together these used 12 vCPU-hours."]}}